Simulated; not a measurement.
{"formula": "Sc6Al2N", "space_group": "Fm-3m", "property": "optical response and colour of a metal", "method": {"name": "r²SCAN", "program": "dft", "known_error": "In our tests on 21 metals, its reflectance near 633 nm missed the measured one by 4 percentage points in the median, but by 19 to 28 in copper, TiN and AuAl₂, and in an earlier test by 38 in VN."}, "notes": ["The spectrum is that of independent particles, without local fields or spin–orbit coupling. The free electrons' damping isn't calculated, but taken as 0.1 eV. The transitions between bands are smeared by 0.1 eV, and their lifetimes, which would smooth peaks and dips, are left out.", "A reflectance is a flat surface's at normal incidence, and the colour is that of its mirror reflection in daylight. They and ε are means over polarisations. The film is free-standing and has that mean ε, and the sunlight is AM1.5G. The sphere is far smaller than the wavelength, and a value for a range is a mean over photon energy. The dip is the lowest clear local minimum from 390 to 750 nm, and its place is only rough.", "These are the figures of the magnetic order that is given, and can change much with that order. The plasma energy and colour can be far off if the moments are false.", "The lowest plasmon is taken as the first energy at which ε₁ rises through zero with an ε₂ under 2, or under 5 if that zero is sharp. The strongest peak of energy loss can lie far higher. Over 8 eV ε₁ often grazes zero, so the plasmon can be many eV wide, and another zero could have counted. Its energy hasn't been tested against measurement."], "caution": "The crystal's structure or ground state is in some doubt; see the notes after the results.", "values": {"unscreened_plasma_energy_of_free_electrons_eV": 2.78, "lowest_plasmon_eV": 13.82, "interband_onset_eV": null, "reflectance_percent": {"450 nm": 53, "550 nm": 46, "633 nm": 55, "650 nm": 59}, "permittivity_at_633_nm": {"ε1": -4.2, "ε2": 13}, "dip_in_reflectance": {"wavelength_nm": 550, "reflectance_percent": 46}, "interband_ε2": {"0.5 eV": 63, "0.75 eV": 27, "1 eV": 9.4, "1.25 eV": 23, "1.5 eV": 27, "2 eV": 13, "3 eV": 9.1, "5 eV": 8.0}, "plasmonic_quality_−ε1/ε2_at_633_nm": 0.32, "colour_CIELAB": {"L*": 74, "a*": 6, "b*": -4, "C*": 7}, "sunlight_absorbed_by_an_opaque_piece_percent": 47, "daylight_through_a_10_nm_film_percent": 32, "absorption_of_a_small_sphere_in_water_um2_per_um3": {"400 to 700 nm": 21, "700 to 1350 nm": 4.9}, "mean_interband_ε2_from_800_to_2500_nm": 29}, "structure": {"cell": {"a": 8.867}, "sites": [["Sc", "24e", 0.2454, 0, 0], ["Al", "8c", 0.25, 0.25, 0.25], ["N", "4a", 0, 0, 0]], "relaxed_in": "r²SCAN", "starting_structure": "a calculated one from the Alexandria database"}, "ground_state": {"method": "r²SCAN", "program": "dft", "energy_above_hull_meV_per_atom": 50, "magnetic_order": "ferromagnetic", "kind_of_order_is_decided_in_this_method": false}, "notes_on_the_results": {"notes": ["The mean ε₁ first rises through zero at 0.33 eV, but with an ε₂ of 53 that is too damped to count as a plasmon. The lowest zero that is sharp, or has little loss, is the plasmon at 13.82 eV.", "Up to 8 eV, the mean ε₂ of the transitions between bands has 5 peaks, of which the lowest in energy and the most prominent are 73 at 0.6 eV, 28 at 1.6 eV, 9.1 at 3.8 eV and 9.7 at 5.3 eV. It is already over 1 at 0.3 eV, the lowest energy that is looked at, so no onset is given. A clear window, in which it stays under 1 just above the plasmon, is looked for only where the plasmon lies under 5 eV.", "Between 0.5 and 5 eV, a small sphere of it in water absorbs with its most prominent peak at 3.28 eV, where its cross-section for each volume is 52 μm² per μm³ and ε is −1.3 + 5.9i. The sphere's plasmon needs ε₁ near −3.5 and a small ε₂.", "The remaining notes are on the crystal's structure and ground state.", "The magnetic order is undecided, since the lowest states are too close to rank with confidence. DFT often gives a metal weak moments that the real one lacks, so this one's may not be real."]}, "run_times": {"this_property": ["r²SCAN single point with independent-particle optics (9 atoms, 8×8×8 k-mesh, 81 empty bands, spin-polarised): 6.7 min on 4 vCPUs (AMD EPYC)."]}}